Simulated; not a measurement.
{"formula": "Sc4HfAg3", "space_group": "P4/mmm", "property": "plasma frequency and Fermi velocity", "method": {"name": "r²SCAN", "program": "The DFT code and BoltzTraP2 26.3.1", "known_error": "In our tests on 28 metals, its plasma frequencies missed the measured ones by 13% in the median and were mostly too high, most of all in the magnets Fe and FeSn, at 1.7 and 2.6 times the measured."}, "notes": ["BoltzTraP2 interpolated the bands from 795 irreducible k-points. The sums over the Fermi surface are at 300 K, without spin–orbit coupling. The plasma frequency is Drude's, unscreened. All electrons are taken to have one mean free path λ, which isn't calculated. Correlations that make electrons heavier are left out."], "values": {"plasma_frequency_eV": 3.74, "rms_fermi_velocity_1e5_m_per_s": 3.56, "resistivity_times_mean_free_path_1e-16_ohm_m2": 13.7, "lowest_plasma_frequency_eV": 2.29, "highest_plasma_frequency_eV": 4.28, "resistivity_times_mean_free_path_along_best_axis_1e-16_ohm_m2": 10.9, "resistivity_times_mean_free_path_along_worst_axis_1e-16_ohm_m2": 27.9}, "structure": {"cell": {"a": 3.295, "c": 15.287}, "sites": [["Sc", "2g", 0, 0, 0.1416], ["Sc", "2g", 0, 0, 0.3819], ["Hf", "1c", 0.5, 0.5, 0], ["Ag", "1d", 0.5, 0.5, 0.5], ["Ag", "2h", 0.5, 0.5, 0.2635]], "relaxed_in": "r²SCAN", "starting_structure": "a calculated one from the Alexandria database"}, "ground_state": {"method": "r²SCAN", "program": "dft", "energy_above_hull_meV_per_atom": 36, "magnetic_order": "none"}, "notes_on_the_results": {"notes": ["The plasma frequency is 4.28 eV in the ab plane and 2.29 along c, with a root mean square of 3.74. On their own k-mesh, these sums have 0.88 states per eV and atom at the Fermi level.", "The resistivity times λ is 10.9 × 10⁻¹⁶ Ω m² in the ab plane and 27.9 along c, with a harmonic mean of 13.7."]}, "run_times": {"this_property": ["r²SCAN single point with band energies, 2 runs (8 atoms, 288 k-points): 21 s (bands at 128 k-points) and 22 s (bands at 63 k-points) on 4 vCPUs (AMD EPYC).", "r²SCAN single point with band energies, 5 runs (8 atoms, 288 k-points): from 14 s (bands at 330 k-points) to 20 s (bands at 795 k-points) on 16 vCPUs (AMD EPYC), summing to 83 s.", "BoltzTraP2, band interpolation and Boltzmann transport, 4 runs (8 atoms, 7 bands): from 4 s (128 irreducible k-points) to 14 s (795 irreducible k-points) on 4 vCPUs (Intel Xeon), summing to 28 s.", "Together these used 27 vCPU-minutes."]}}